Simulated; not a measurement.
{"formula": "Y3Pt4Ge2", "space_group": "C2/m", "property": "optical response and colour of a metal", "method": {"name": "r²SCAN", "program": "dft", "known_error": "In our tests on 21 metals, its reflectance near 633 nm missed the measured one by 4 percentage points in the median, but by 19 to 28 in copper, TiN and AuAl₂, and in an earlier test by 38 in VN."}, "notes": ["The spectrum is that of independent particles, without local fields or spin–orbit coupling. The free electrons' damping isn't calculated, but taken as 0.1 eV. The transitions between bands are smeared by 0.1 eV, and their lifetimes, which would smooth peaks and dips, are left out.", "A reflectance is a flat surface's at normal incidence, and the colour is that of its mirror reflection in daylight. They and ε are means over polarisations. The film is free-standing and has that mean ε, and the sunlight is AM1.5G. The sphere is far smaller than the wavelength, and a value for a range is a mean over photon energy.", "The lowest plasmon is taken as the first energy at which ε₁ rises through zero with an ε₂ under 2, or under 5 if that zero is sharp. The strongest peak of energy loss can lie far higher. Over 8 eV ε₁ often grazes zero, so the plasmon can be many eV wide, and another zero could have counted. Its energy hasn't been tested against measurement."], "values": {"unscreened_plasma_energy_of_free_electrons_eV": 3.8, "least_unscreened_plasma_energy_over_polarisations_eV": 2.89, "polarisation_of_plasmon_and_onset": "in the direction in which the crystal conducts best", "lowest_plasmon_eV": 14.16, "interband_onset_eV": null, "reflectance_percent": {"450 nm": 43, "550 nm": 41, "633 nm": 53, "650 nm": 55}, "permittivity_at_633_nm": {"ε1": -3.8, "ε2": 12}, "interband_ε2": {"0.5 eV": 63, "0.75 eV": 52, "1 eV": 38, "1.25 eV": 32, "1.5 eV": 20, "2 eV": 11, "3 eV": 11, "5 eV": 8.5}, "plasmonic_quality_−ε1/ε2_at_633_nm": 0.33, "colour_CIELAB": {"L*": 72, "a*": 8, "b*": 1, "C*": 8}, "sunlight_absorbed_by_an_opaque_piece_percent": 42, "daylight_through_a_10_nm_film_percent": 39, "width_of_hyperbolic_range_eV": 0.0, "absorption_of_a_small_sphere_in_water_um2_per_um3": {"400 to 700 nm": 20, "700 to 1350 nm": 5.6}, "mean_interband_ε2_from_800_to_2500_nm": 39}, "structure": {"cell": {"a": 10.41, "b": 4.351, "c": 8.569, "beta": 113.32}, "sites": [["Y", "2a", 0, 0, 0], ["Y", "4i", 0.3601, 0, 0.3101], ["Pt", "4i", 0.0901, 0, 0.4107], ["Pt", "4i", 0.2806, 0, 0.9262], ["Ge", "4i", 0.3431, 0, 0.6757]], "relaxed_in": "r²SCAN", "starting_structure": "a calculated one from the Alexandria database"}, "ground_state": {"method": "r²SCAN", "program": "dft", "energy_above_hull_meV_per_atom": 31, "magnetic_order": "none"}, "notes_on_the_results": {"notes": ["The free electrons' plasma energy is 3.80 eV (5.0 along b, 3.1 at 26° from a and 2.9 at 49° from c). The plasmon is given for light polarised in the direction in which the crystal conducts best. That polarisation's ε₁ first rises through zero at 2.18 eV, but with an ε₂ of 8.7 that is too damped to count as a plasmon. The lowest zero that is sharp, or has little loss, is the plasmon at 14.16 eV.", "Up to 8 eV, the mean ε₂ of the transitions between bands has a local peak of 12 at 2.7 eV. For light polarised in the direction in which the crystal conducts best, the ε₂ of the transitions between bands is already over 1 at 0.3 eV, the lowest energy that is looked at, so no onset is given. A clear window, in which it stays under 1 just above the plasmon, is looked for only where the plasmon lies under 5 eV.", "At 633 nm, depending on the polarisation, the reflectance runs from 50 to 57%, a contrast of 7 points.", "The absorption of a small sphere of it in water has no strong, clear peak between 0.5 and 5 eV, but rises to 52 μm² per μm³ by 5 eV. The sphere's plasmon needs ε₁ near −3.5 and a small ε₂.", "From 4.39 eV to 5.33 eV, ε₁ is negative for one polarisation and positive for another, and that is the widest of several such stretches. But to count as hyperbolic it has to be larger in size than ε₂ in both, and no such range is 0.05 eV wide. Within that stretch it comes nearest at 4.64 eV, where ε is −1.2 + 9.2i along b and 1.1 + 8.8i at 29° from c."]}, "run_times": {"this_property": ["r²SCAN single point with independent-particle optics (9 atoms, 384 k-points, 192-point k-mesh for the optics, 156 bands, k·p interpolation between the k-points): 43 s on 16 vCPUs (AMD EPYC)."]}}